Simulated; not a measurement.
{"formula": "Cu2CdGeSe2S2", "space_group": "C2", "property": "point defect", "of": {"defect": "Co on Cu's site"}, "method": {"name": "HSE06 supercell at one k-point, with the atoms held where r²SCAN left them after a search in PBEsol, and corrected for its size", "program": "VASP 6.6.1, with our DFT code for the band gap and the permittivities, our DFT code for the step to the valence-band top, and pydefect 0.10.1 for the correction", "known_error": "Twelve levels of V to Ni in five semiconductors, none an oxide or halide, lay 0.2 eV too near the valence band on average and up to 0.75. Any check of this hybrid's levels against measurement, here or in the notes, used r²SCAN's step from the supercell's highest filled level to the valence-band top. None was repeated with the hybrid's own step, which is used here. That step is calculated in our DFT code, and is taken to be the same in VASP."}, "notes": ["Charges from +4 to −4 were calculated, in a supercell of 48 atoms whose images lie 10.4 Å apart. There, at one mean-value k-point, away from Γ, VASP relaxed 49 defect structures with PBEsol, and then, with r²SCAN, the best at each charge that the defect held. A relaxation stops, often at its first step in the second functional, once it is predicted to gain under 4 meV more in the first or 8 meV in the second, and that gain is counted. One that runs out of steps may have up to 50 meV left. The size correction (after Kumagai and Oba) uses a static permittivity of 11.2 to 11.5 by axis, from our DFT code's perturbation theory with r²SCAN. That functional gives this crystal a direct gap of only 0.44 eV, so the permittivity is a rough one, from a coarse k-mesh that avoids the points of high symmetry.", "Where Co has a partly filled d or f shell, its levels are less sure, since its structures and spins come from semilocal functionals, and a hybrid too can misplace such a shell.", "Only the nearest neighbours are listed, so longer bonds may be left out.", "The remaining notes are on the crystal's structure and ground state.", "r²SCAN puts Cu's and Ag's filled d levels too high, so such a compound's gap is typically 0.6 to 1.1 eV too narrow, and can close."], "structure": {"cell": {"a": 12.092, "b": 5.626, "c": 5.64, "beta": 117.02}, "sites": [["Cu", "4c", 0.2505, 0, 0.2798], ["Cd", "2a", 0, 0.4955, 0], ["Ge", "2b", 0, 0.015, 0.5], ["Se", "4c", 0.1381, 0.7775, 0.8663], ["S", "4c", 0.1313, 0.2344, 0.4021]], "relaxed_in": "r²SCAN", "starting_structure": "a calculated one from the Open Quantum Materials Database"}, "values": {"host_band_gap_eV": 1.2, "stable_charges": [1, 0], "transition_levels": [{"charges": "+1/0", "above_valence_band_eV": 0.99, "below_conduction_band_eV": 0.21}]}, "ground_state": {"method": "r²SCAN", "program": "our DFT code", "energy_above_hull_meV_per_atom": 12, "magnetic_order": "none"}, "notes_on_the_results": {"notes": ["VASP then ran HSE06 on four of the defect's structures and on the perfect cell, with the atoms held. Those are the states that were stable in r²SCAN or might become so, with any other spin that lay lowest in PBEsol but that neither of the two could hold, and the hybrid hasn't tested any other charge. The valence-band top is the perfect cell's highest level, moved by HSE06's own step from its k-point to the true top, and the gap of 1.2 eV is HSE06's by our DFT code. The step from the perfect cell's highest filled level to the valence-band top is 0.22 eV, by two HSE06 runs in our DFT code on r²SCAN's structures: the perfect supercell at its one k-point, and the crystal's own cell on a k-mesh. Having only one k-point shifts that level, usually downwards through the exact exchange, and counting the step from it cancels that error.", "As the Fermi level rises through the gap, the defect's charge goes from +1 to 0. (+1/0) lies 0.99 eV above the valence-band top and 0.21 eV below the conduction-band bottom. No negative state was found to be stable in the gap.", "Counting from the valence-band top, the study from r²SCAN's energies, in the same gap, has (+1/0) at 0.90 eV.", "At a charge of +1, with three unpaired electrons and 90% of the atoms' spin on one Co, it has 2 S at 2.29 Å and 2 Se at 2.43 Å, where Cu had 2 S at 2.28 Å and 2 Se at 2.44 Å. At a charge of 0, with two unpaired electrons and 96% of the atoms' spin on one Co, it has 2 S at 2.25 to 2.29 Å and 2 Se at 2.41 Å, where Cu had 2 S at 2.28 Å and 2 Se at 2.44 Å.", "In HSE06 some of the charge is in a band at a charge of +4 and +2, so those are left out.", "At least one of VASP's SCFs in the hybrid diverged. Our script discards such an SCF and tries again, with gentler mixing or else by direct minimisation (ALGO = All), which the inputs here may not show. A retry can fail too, or end in an electronic state that isn't the lowest."]}, "run_times": {"this_property": ["Our DFT code, r²SCAN single point (8 atoms, 60 k-points): 11 s on 4 vCPUs (Intel Xeon 6975P-C).", "Our DFT code, HSE06 single point with band energies (8 atoms, 5×5×5 k-mesh, bands at 2 k-points): 2.0 min on 16 vCPUs (AMD EPYC).", "Our DFT code, r²SCAN single point with band energies (8 atoms, 5×5×5 k-mesh, bands at 4 k-points): 14 s on 4 vCPUs (AMD EPYC).", "Our DFT code, r²SCAN DFPT permittivity and Born charges with their ground state (8 atoms, 48 k-points): 1.8 min on 16 vCPUs (AMD EPYC).", "Our DFT code, r²SCAN DFPT Γ-point phonons with their ground state (8 atoms, 48 k-points): 12 min on 16 vCPUs (AMD EPYC).", "pydefect, finite-size charge corrections, 57 runs: 1 to 3 s each on 4 vCPUs, summing to 2.1 min.", "Our DFT code, HSE06 single point of the perfect supercell for the step to the valence-band top (48 atoms, 1 k-point): 14 s on 16 vCPUs (Intel Xeon).", "Our DFT code, HSE06 single point with band edges for the step to the valence-band top (8 atoms, 125 k-points): 17 s on 16 vCPUs (Intel Xeon).", "Its runs, timed or not, include those on the perfect crystal, and the semilocal search for the defect's structures."]}}